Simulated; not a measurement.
{"formula": "YTe5", "space_group": "Cmcm", "property": "electric field gradients and quadrupole couplings", "method": {"name": "r²SCAN+rVV10", "program": "dft", "known_error": "In our tests on 74 crystals, 83 quadrupole couplings of various elements lay typically 10% from the measured ones, and within 25% four times in five, though small ones can be far off."}, "notes": ["The gradients are for atoms at rest. Vzz is the tensor's principal value of largest size. A site's number counts its element's sites in the structure's order.", "Spin–orbit coupling is left out, which can move the gradients at and beside Te. In our tests it moved some heavy elements' by next to nothing, and Bi's in Bi₂Se₃ by over half."], "caution": "Some of these results are doubtful; see the notes after them.", "values": {"sites": {"Y": {"Vzz_1e21_V_per_m2": 1.25, "asymmetry": 0.42}, "Te1": {"Vzz_1e21_V_per_m2": 40.7, "asymmetry": 0.99}, "Te2": {"Vzz_1e21_V_per_m2": -73.1, "asymmetry": 0.15, "Vzz_axis": "at 85° to its shortest bond (to Te)"}, "Te3": {"Vzz_1e21_V_per_m2": 63.4, "asymmetry": 0.53, "Vzz_axis": "towards a neighbouring Te"}}}, "structure": {"cell": {"a": 3.962, "b": 15.798, "c": 13.77}, "sites": [["Y", "4c", 0, 0.1773, 0.25], ["Te", "4c", 0, 0.8282, 0.25], ["Te", "8f", 0, 0.2889, 0.0642], ["Te", "8f", 0, 0.4496, 0.6509]], "relaxed_in": "r²SCAN+rVV10", "starting_structure": "a calculated one from the Alexandria database"}, "ground_state": {"method": "r²SCAN+rVV10", "program": "dft", "energy_above_hull_meV_per_atom": 102, "magnetic_order": "none"}, "notes_on_the_results": {"notes": ["By Löwdin's projections, Te1's p orbital along the axis of Vzz holds 1.25 electrons, and the two across it 1.52 each on average; Te2's p orbital along the axis of Vzz holds 1.73 electrons, and the two across it 1.16 each on average; Te3's p orbital along the axis of Vzz holds 1.04 electrons, and the two across it 1.58 each on average. These counts move charge from anions to cations, so they compare only between sites with like neighbours, and to about 0.03 electron. In our tests such counts followed large changes of a gradient, but not always those of about 10%.", "At Y, a coarser mesh of k-points may change the gradient by up to a quarter, or by 0.04 × 10²¹ V/m² where it is small.", "Where the asymmetry is near 1, Vzz's sign and axis say little."]}, "run_times": {"this_property": ["r²SCAN+rVV10 single point with electric field gradients, 2 runs (12 atoms): 26 s (240 k-points) and 34 s (480 k-points) on 16 vCPUs (Intel Xeon).", "r²SCAN+rVV10 single point (12 atoms, 240 k-points): 39 s on 16 vCPUs (Intel Xeon).", "Together these used 26 vCPU-minutes."]}}